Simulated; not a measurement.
{"step": "N2H4* → NH2NH* + H*", "face": "TiN(100)", "about": "Part of a network of reactions for the thermal atomic layer deposition of TiN on itself. The slab was cut from the crystal at rev-vdW-DF2's lattice (a = 4.230 Å), and is 6.4 Å thick, with its lowest 50% of atoms held and N and Ti outermost. In rev-vdW-DF2 it had the lowest surface energy of 6 endings with the film's own formula, of 6 low-index faces that aren't polar, each in its smallest cell. In rev-vdW-DF2's tests of this slab with Cl, CO and an adatom, a finer k-mesh than the energies' moved an energy of adsorption by up to 0.03 eV (1.4%), a wider cell (where the site was the same) by 0.010 eV (0.5%), and more held layers by 0.12 eV (6.2%), where the percentages are of those energies' mean size. Its low work function can bring the program's warning of density in the vacuum, but 7.5 Å more vacuum moved the energies of NH₃, NH₂ and Br by under 0.001 eV (0.1% of their binding). Vibrations are taken on a rigid slab, so by the reduced mass the stretch of a bond to one of its N, other than H's, can be a quarter or more too low.", "method": "Plane-wave PAW DFT in our DFT code. rev-vdW-DF2 made the structures and vibrations, from starts that learned potentials proposed, and r²SCAN+rVV10, optB88-vdW and RPBE are single points on those structures. optB88-vdW is close kin to rev-vdW-DF2, so their agreement shows little, and RPBE has no dispersion, so it binds large fragments too weakly. A star marks what is adsorbed. Each fragment is alone in its cell on a clean face, where a film that grows is crowded and rough. Energies are electronic, with no zero-point energy unless they say so. The slab is Ti48N48, with its lowest 48 atoms held, in a cell of 1.07 nm² by 22.5 Å, with a dipole correction. Its k-mesh is 2×2 shifted for structures and 3×3 for energies, which are extrapolated from a Gaussian smearing of 0.2 eV. Each energy had a search for lower electronic states. rev-vdW-DF2's also tested for a magnet, and the other methods have spin only where it found one. Wavenumbers are with the slab held still, so by the reduced mass the stretch of a bond to one of its atoms is too low, by up to about half where that atom is much the lighter. Reactants and products are each at their lowest found, and apart, from runs that aren't among those timed here. Free molecules and solids were relaxed in rev-vdW-DF2 too, in cells and meshes of their own, and each method has one cutoff for them and the slab. Atoms count as bonded within 1.22 times the sum of their covalent radii plus 0.1 Å, and hollows of different stacking aren't told apart.", "search": "The learned potential PET-MAD began 18 scans and 40 guesses with the bonds half made, and refined the lowest, which it also tried at 24 other places. Another learned potential climbed from 32 copies of the lowest tops. DFT tried 1 of the lowest paths, and a lower one may exist. Moves between sites and conformers are taken to be faster than the step. One calculator jumped between all these structures, which is the likely cause of any warning on its trajectory's energy.", "known_errors": ["Against 15 barriers of small molecules on Ru, Rh, Ir and NiAl, derived from measurements (three are those of functionals that match molecular beams, one of them RPBE), the mean absolute error was 0.41 eV (46% of the mean size) in rev-vdW-DF2, 0.50 (55%) in r²SCAN+rVV10, 0.35 (39%) in optB88-vdW and 0.16 (18%) in RPBE. On average rev-vdW-DF2 put the 7 from the gas 0.56 eV (77%) too low, the 5 splittings on the surface 0.29 eV (31%) too low and the 3 recombinations 0.28 eV (22%) too high. In rev-vdW-DF2, 29 differences between them of over 0.2 eV (0.87 on average) were 58% off, and 86% had the right sign. So rev-vdW-DF2 missed our pass mark (0.2 eV and 25%, with differences under 50% off and 85% right in sign). RPBE met it. Trends between faces are barely tested. No measured case had a halogen, a precursor or a large ligand, or was on Mo or a silicide.", "A random 162 steps were searched again on PET-MAD alone, about three times as hard and from another seed. In rev-vdW-DF2 its top was over 0.1 eV lower (about 14% of a typical barrier) in 24, and that much higher in 11. Only 10 of the lower ones were converged saddles that lead to the products, and those were at most 0.5 eV lower.", "As a test of the program alone, VASP made r²SCAN+rVV10 single points on the same structures for 1099 steps of smaller fragments without spin. Its barriers differed from our DFT code's by a mean 0.004 eV (0.6% of their mean size), and by at most 0.03."], "outcome": "The top is a saddle that was converged on DFT's forces, with a negative curvature along its mode. DFT relaxations from its two sides gave the structures before and after it. Those could stop at 0.05 eV/Å, so either may be a shelf and no true minimum.", "top_above_the_reactants_eV": {"rev-vdW-DF2": 0.71, "r²SCAN+rVV10": 0.67, "optB88-vdW": 0.73, "RPBE": 0.76, "range": "0.09 eV, 13% of their mean size (0.06 eV without RPBE)"}, "top_above_the_free_molecule_eV": {"rev-vdW-DF2": -0.38, "r²SCAN+rVV10": -0.52, "optB88-vdW": -0.4, "RPBE": 0.48, "range": "1.00 eV, 225% of their mean size (0.14 eV without RPBE)", "signs": "differ, but only by RPBE's"}, "reaction_energy_eV": {"rev-vdW-DF2": 0.39, "r²SCAN+rVV10": 0.16, "optB88-vdW": 0.26, "RPBE": 0.3, "range": "0.23 eV, 83% of their mean size (0.23 eV without RPBE)", "signs": "agree"}, "rates": {"about": "By transition-state theory, at kT/h over the highest in free energy of the top and the two sides, with no tunnelling, diffusion or count of equivalent paths. Where two fragments meet, a constant is per site, and is to be multiplied by both coverages. The adsorbate's atoms vibrate harmonically on a rigid slab, with imaginary modes and those under 50 cm⁻¹ raised to that, which understates the entropy of what is loosely bound.", "°C": [200, 300, 400], "forward": {"rev-vdW-DF2_zero_point_change_to_the_top_eV": -0.15, "rev-vdW-DF2_prefactor_over_the_top_at_300_°C_per_s": "1.9e+12", "log10_rate_constant_per_s": {"rev-vdW-DF2": [6.4, 7.4, 8.2], "r²SCAN+rVV10": [6.7, 7.7, 8.4], "optB88-vdW": [6.1, 7.2, 8.0], "RPBE": [5.8, 7.0, 7.8], "range": [0.9, 0.7, 0.6], "range_without_RPBE": [0.6, 0.5, 0.4]}}, "backward": {"rev-vdW-DF2_zero_point_change_to_the_top_eV": 0.07, "rev-vdW-DF2_prefactor_over_the_top_at_300_°C_per_s": "1.6e+12", "log10_rate_constant_per_s": {"rev-vdW-DF2": [8.2, 8.8, 9.3], "r²SCAN+rVV10": [6.1, 7.2, 7.9], "optB88-vdW": [6.5, 7.5, 8.1], "RPBE": [6.8, 7.7, 8.3], "range": [2.1, 1.6, 1.4], "range_without_RPBE": [2.1, 1.6, 1.4]}}, "from_the_gas": {"about": "Of an ideal gas that is trapped at every collision, and then either leaves or takes this step, on 15 sites a nm².", "collisions_per_site_and_s_at_10_Pa": [14000.0, 13000.0, 12000.0], "log10_chance_per_collision": {"rev-vdW-DF2": [-0.3, -0.8, -1.2], "r²SCAN+rVV10": [0.0, -0.1, -0.4], "optB88-vdW": [-0.2, -0.6, -1.1], "RPBE": [-9.1, -8.3, -7.7], "range": [9.1, 8.2, 7.3], "range_without_RPBE": [0.3, 0.7, 0.8]}}}, "in_rev-vdW-DF2": {"apart": {"N2H4*": "N to 1 Ti (×2)", "H*": "H to 1 Ti", "NH2NH*": "N to 1 Ti (×2)"}, "along_the_path": {"before": {"eV_against_the_top_on_the_structures_mesh": -0.72, "parting_N1–H2_Å": 1.03, "bonded": "N to 1 Ti (×2)"}, "top": {"eV_against_the_top_on_the_structures_mesh": 0.0, "parting_N1–H2_Å": 1.45, "bonded": "N to 1 Ti (×2); H to 1 N"}, "after": {"eV_against_the_top_on_the_structures_mesh": -0.02, "parting_N1–H2_Å": 1.68, "bonded": "N to 1 Ti (×2); H to 1 N"}}, "at_the_top": {"bonds_to_the_slab_Å": {"N1–Ti(s)": [2.24], "H2–N(s)": [1.16], "N4–Ti(s)": [2.36]}, "own_bonds_Å": {"N1–H3": 1.02, "N1–N4": 1.45, "N4–H5": 1.03, "N4–H6": 1.03}, "bader_charge_e": -0.13, "bader_charges_e": {"N1": -0.83, "H2": 0.44, "H3": 0.32, "N4": -0.72, "H5": 0.34, "H6": 0.34}, "work_function_eV": {"clean": 3.17, "with_it": 2.73}, "d_band_centre_of_the_bonded_atoms_when_clean_eV": 0.79, "largest_move_of_a_slab_atom_Å": 0.17, "wavenumbers_cm-1": "357i 166 182 297 322 473 567 800 904 1066 1191 1258 1316 1398 1567 3264 3344 3351", "structure_Å": "N1 0.00 0.00 2.00; H2 -1.06 0.27 1.06; H3 0.27 0.39 2.91; N4 -0.40 -1.39 2.13; H5 -1.10 -1.50 2.88; H6 0.41 -1.98 2.36; Ti(s) 0.80 0.50 -0.03; N(s) -1.47 0.11 -0.02; Ti(s) -0.96 -2.04 -0.07"}}, "notes": ["No barrier was sought between the gas and its adsorbed state."], "run_times": ["a search for a fragment's poses with the learned potential PET-MAD (102 atoms): 318 s on 16 vCPUs (Intel Xeon).", "a search for a step's saddles with the learned potential PET-MAD (102 atoms): 890 s on 16 vCPUs (AMD EPYC).", "rev-vdW-DF2 search for a saddle and its ends in our DFT code, with the learned potential PET-MAD choosing the steps (102 atoms): 319 s on 16 vCPUs (AMD EPYC).", "rev-vdW-DF2 relaxation of a slab in our DFT code (96 atoms): 72 s on 16 vCPUs (Intel Xeon).", "rev-vdW-DF2 single point on a slab in our DFT code, with a search for lower electronic states, 3 runs (96 to 102 atoms): 50 to 351 s each on 16 vCPUs (AMD EPYC, Intel Xeon).", "r²SCAN+rVV10 single point on a slab in our DFT code, with a search for lower electronic states, 2 runs (96 to 102 atoms): 131 to 208 s each on 16 vCPUs (AMD EPYC).", "optB88-vdW single point on a slab in our DFT code, with a search for lower electronic states, 2 runs (96 to 102 atoms): 54 to 105 s each on 16 vCPUs (AMD EPYC, Intel Xeon).", "RPBE single point on a slab in our DFT code, with a search for lower electronic states, 2 runs (96 to 102 atoms): 36 to 47 s each on 16 vCPUs (AMD EPYC, Intel Xeon).", "searches for saddles and their ends with a learned potential, and not DFT (102 atoms): 28 s on one shared H100.", "rev-vdW-DF2 force constants of an adsorbate by finite differences in our DFT code (102 atoms): 447 s on 16 vCPUs (AMD EPYC)."]}